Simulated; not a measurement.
{"title": "Diffusion of Y through Ni₂Si, by Ni vacancies", "series": ["Guests in Ni₂Si, on the Ni site", "Y in silicides, on a metal's site"], "method": "Plane-wave PAW DFT in our DFT code, in a neutral periodic cell of the ideal crystal, of fixed size, at 0 K, with no zero-point energy or spin–orbit coupling. The learned potential PET-OMat-S 1.0 proposed starting structures, and gives none of the values. r²SCAN relaxed them with quicker settings: a 2×2×2 k-mesh, a smearing of 0.2 eV, coarser grids, larger cores for a host's late metals, and plane waves that fade out around 390 eV. r²SCAN's energies are single points at those structures, on a 7×7×6 mesh (interpolated from a coarser one) with that cutoff at 510 eV and a search for lower electronic and magnetic states, and are extrapolated from a smearing of 0.1 eV to none. PBEsol, RPBE and optB86b-vdW gave single points on the coarse mesh, with spin only where r²SCAN has moments and with those structures stretched to each one's own lattice, and take r²SCAN's correction for the mesh.", "search": "The potential found 47 forms and tried 99 paths between them. r²SCAN then made 37 relaxations, screened the saddles that could matter by single points, and made 24 climbing-image elastic bands, from bent starts. No saddle's vibrations were calculated. The search allows one vacancy, within 4.6 Å of the guest, and at most one host atom on a wrong site, so it leaves out clusters of vacancies. This is diffusion through the perfect lattice, while in a real film grain boundaries are often much faster.", "definitions": "The migration barrier is the highest saddle of the lowest path found on which the guest can travel without end, over the defect's lowest form. The pair has to travel as a whole, so the vacancy must also get round the guest, or leave it and come back. A binding energy is positive where the two attract. The activation energies are the highest saddle over the lone guest on its site, with and without the cost of making the vacancy, and hold at low temperature while few guests are paired. But where a vacancy costs less than the binding energy, most guests on these sites are paired in equilibrium, so the one with equilibrium vacancies counts from the pair, and equals the migration barrier. Clusters aren't allowed for. A guest that prefers another sort of site has to pay that difference too. A removed host atom goes to a reservoir at either of two limits. Each is where the host meets that pure element (face-centred cubic Ni; diamond-cubic Si) or, if that comes first, where the other element's vacancies cost nothing. Each method has its own limits, which are named as in r²SCAN. These are outer bounds, which ignore antisites, the host's other compounds and any that the guest would form. A relaxation volume is by how much the defect would swell the crystal at a fixed shape (which the bulk modulus also assumes), and directions are on the conventional cell's three axes.", "known_errors": "Against measurements, the main method's activation energies with equilibrium vacancies, taken at a pure element's chemical potential or midway between the two and not at these records' narrower limits, were 51% off on average (2.25 eV, and at worst 101% too high, for Mo in MoSi₂) for 10 cases in TiC, ZrC, NbC, NiAl, MoSi₂, TiSi₂, CoSi₂ and TiN, and 9 were too high. That misses our mark for the values. The other functionals erred alike. The cell's size and the search's limits explain a part. The rest, which wasn't tested, is probably that real samples are off stoichiometry, and diffuse by clusters of defects or along boundaries. So diffusion in a real film may be many decades faster. The barrier wasn't checked apart from the other terms. In tests, a final mesh 1.6 times as dense moved 9 barriers by 0.01 eV on average (0.4% of their size, and 0.03 eV at most), and 21 vacancies' formation energies by 0.03 eV on average (1.4% of their size, and 0.13 eV at most). Cells of twice the size moved 14 barriers by 0.09 eV on average (3.0% of their size, and 0.39 eV at most), and 12 vacancies' formation energies by 0.07 eV on average (2.3% of their size, and 0.29 eV at most). VASP in our DFT code's place moved 7 barriers by 0.01 eV on average (0.3% of their size, and 0.02 eV at most), and 4 vacancies' formation energies by 0.01 eV on average (0.3% of their size, and 0.02 eV at most). The search can miss a lower path or form. Of 53 routes that a test searched again, twice as hard and with other potentials, 4 ended with a saddle or a resting form over 0.1 eV lower, and 2 with one that much higher, by up to 23% of the barrier. Binding energies are less sure in proportion. The denser mesh moved 7 of them by 0.03 eV on average (9% of their size, and 0.06 eV at most), and the larger cells moved 10 by 0.04 eV (10%, and 0.14 eV at most).", "doubts": ["Some of these results are doubtful; see the notes after them."], "host": {"name": "Ni₂Si", "structure": "Co₂Si type", "space_group": "Pnma (62)", "r²SCAN lattice constants, Å": [4.93, 3.698, 7.01], "r²SCAN bulk modulus, GPa": 219, "supercell": "96 sites, at least 10.19 Å from their images", "formation energy, eV per atom": {"r²SCAN": -0.53, "PBEsol": -0.62, "RPBE": -0.51, "optB86b-vdW": -0.54}, "r²SCAN mean Bader charges, e": {"Ni": -0.28, "Si": 0.56}, "r²SCAN chemical potentials, in eV from the pure elements'": {"Ni-rich": {"Ni": 0.0, "Si": -1.58}, "Si-rich": {"Ni": -0.79, "Si": 0.0}}}, "values": {"migration barrier, eV": {"r²SCAN": 1.66, "PBEsol": 1.65, "RPBE": 1.45, "optB86b-vdW": 1.53}, "vacancy's formation energy, eV": {"against pure Ni": {"r²SCAN": 1.15, "PBEsol": 1.26, "RPBE": 1.13, "optB86b-vdW": 1.16}, "Ni-rich": {"r²SCAN": 1.15, "PBEsol": 1.26, "RPBE": 1.13, "optB86b-vdW": 1.16}, "Si-rich": {"r²SCAN": 0.36, "PBEsol": 0.32, "RPBE": 0.36, "optB86b-vdW": 0.36}}, "activation energy with equilibrium vacancies, eV": {"Ni-rich": {"r²SCAN": 2.23, "PBEsol": 2.32, "RPBE": 2.09, "optB86b-vdW": 2.18}, "Si-rich": {"r²SCAN": 1.66, "PBEsol": 1.65, "RPBE": 1.45, "optB86b-vdW": 1.53}}, "binding energy of the lowest pair, eV": {"r²SCAN": 0.58, "PBEsol": 0.59, "RPBE": 0.49, "optB86b-vdW": 0.52}, "activation energy at a fixed concentration of vacancies, eV": {"r²SCAN": 1.08, "PBEsol": 1.06, "RPBE": 0.96, "optB86b-vdW": 1.01}, "the path's highest hop that moves the guest": {"in which": "the guest moves 1.94 Å", "its top over the lowest pair, eV": {"r²SCAN": 1.06, "PBEsol": 1.08, "RPBE": 0.99, "optB86b-vdW": 1.04}}, "directions": "That barrier is for travel along [1 0 0] or any equivalent. A vacancy that goes further than 4.6 Å from the guest wasn't tried, and might open more directions at that barrier.", "migration barrier in all three dimensions (an upper bound), eV": {"r²SCAN": 1.89, "PBEsol": 2.02, "RPBE": 1.69, "optB86b-vdW": 1.86}, "agreement": "r²SCAN, PBEsol, RPBE and optB86b-vdW put the migration barrier from 1.45 to 1.66 eV, a spread of 13% of r²SCAN's value."}, "rates": {"about": "Each is log₁₀ of a rate in s⁻¹, as ν exp(−E/kT) with that functional's energy. ν is 3.8 THz, the frequency in a sine-shaped well of the limiting hop's r²SCAN height, length and mass. That leaves out the entropy and the number of equivalent hops, which can add two or more decades, and an error of 0.1 eV is 0.75 decades at 400 °C.", "one pair's passages over the highest saddle": {"100 °C": {"r²SCAN": -9.9, "PBEsol": -9.6, "RPBE": -7.0, "optB86b-vdW": -8.1}, "400 °C": {"r²SCAN": 0.1, "PBEsol": 0.3, "RPBE": 1.7, "optB86b-vdW": 1.1}, "800 °C": {"r²SCAN": 4.8, "PBEsol": 4.8, "RPBE": 5.8, "optB86b-vdW": 5.4}}}, "the lowest form, in r²SCAN": {"form": "The guest is on a site of Ni, 0.15 Å from its centre. Empty or shared sites: Si (2.2 Å from the guest), Ni (4.0 Å from the guest). An atom of Si (2.8 Å from the guest) lies off the sites, 2.2 Å from an atom of Ni.", "guest's nearest atoms' distances, Å": {"Ni": [2.64, 2.69, 2.7, 2.71, 2.72, 2.72, 2.73, 2.8, 3.06, 3.21, 3.33], "Si": [2.68, 2.7, 2.72, 2.76, 2.8, 3.31]}, "guest's Bader charge, e": 1.54, "guest's Bader volume, Å³": 11.9, "guest's moment, μB": 0.0, "relaxation volume, Å³": 12.7, "atoms around the guest (x y z from it, Å)": "Ni 1.72 -1.75 -0.99; Si -1.58 2.09 -0.57; Ni -2.59 0.10 0.71; Si 1.20 0.09 -2.42; Ni -1.11 -1.79 1.70; Ni 0.77 0.08 2.59; Ni 2.61 0.08 0.76; Ni 1.67 1.92 -0.96; Si 1.38 -1.86 1.43; Ni -2.08 0.16 -1.76; Si -1.93 -1.86 -0.67; Ni -1.04 1.96 1.71; Si 1.37 2.00 1.41; Ni -0.40 -1.63 -2.57; Ni -0.38 1.84 -2.60; Si -1.53 0.08 2.93; Ni -0.01 -3.33 -0.02"}, "the highest saddle, in r²SCAN": {"on a hop in which": "an atom of Ni moves 2.46 Å", "that atom's nearest atoms' distances, Å": {"Si": [2.2, 2.22, 2.31], "Ni": [2.35, 2.42, 2.83, 2.86], "Y": [2.69]}, "guest's nearest atoms' distances, Å": {"Ni": [2.6, 2.65, 2.67, 2.67, 2.69, 2.7, 2.71, 2.8, 3.35], "Si": [2.68, 2.71, 2.75, 2.76, 2.81, 3.08]}, "guest's Bader charge, e": 1.51, "guest's Bader volume, Å³": 11.9, "guest's moment, μB": 0.0, "relaxation volume, Å³": 17.5, "atoms around the guest (x y z from it, Å)": "Ni 1.45 1.89 -1.04; Ni 0.86 -0.13 2.50; Ni -1.08 -1.91 1.52; Ni -2.62 -0.10 0.53; Si -1.46 2.03 -0.96; Ni -0.47 2.47 0.96; Ni 2.63 -0.10 0.61; Si -1.55 -2.06 -0.83; Ni 1.61 -1.90 -1.09; Si 1.10 -0.03 -2.52; Si 1.39 -2.01 1.28; Ni -2.03 -0.06 -1.93; Si 1.60 1.83 1.42; Si -1.53 0.02 2.67; Ni -0.37 -1.78 -2.81; Ni -0.38 1.71 -2.90"}, "path": {"about": "Energies here are r²SCAN's with the quicker settings, over form A, which is the lowest with the final ones. These hops can be repeated without end, and each round advances the guest by 2.47 Å along [1 0 0] on average.", "forms": {"A": {"energy, eV": 0.0, "form": "The guest is on a site of Ni, 0.15 Å from its centre. Empty or shared sites: Si (2.2 Å from the guest), Ni (4.0 Å from the guest). An atom of Si (2.8 Å from the guest) lies off the sites, 2.2 Å from an atom of Ni."}, "B": {"energy, eV": 0.11, "form": "The guest is on a site of Ni, 0.24 Å from its centre. Empty or shared sites: Si (2.1 Å from the guest), Ni (4.3 Å from the guest). An atom of Si (2.9 Å from the guest) lies off the sites, 2.19 Å from an atom of Ni."}, "C": {"energy, eV": 0.49, "form": "The guest is on a site of Ni, 0.09 Å from its centre. Empty site: Ni (4.5 Å from the guest)."}, "D": {"energy, eV": 0.62, "form": "The guest is on a site of Ni, 0.13 Å from its centre. Empty site: Ni (2.6 Å from the guest)."}, "E": {"energy, eV": 0.73, "form": "The guest is on a site of Ni, 0.09 Å from its centre. Empty site: Ni (3.7 Å from the guest)."}, "F": {"energy, eV": 0.21, "form": "The guest is on a site of Ni, 0.35 Å from its centre. Empty site: Ni (2.2 Å from the guest)."}, "G": {"energy, eV": 0.61, "form": "The guest lies off the sites, 0.75 Å from the nearest. Empty sites: Ni (0.8 Å from the guest), Ni (1.8 Å from the guest)."}, "H": {"energy, eV": 0.18, "form": "The guest lies off the sites, 0.8 Å from the nearest. Empty or shared sites: Ni (0.8 Å from the guest), Si (1.5 Å from the guest). An atom of Si (3.0 Å from the guest) stands on a site of Ni."}, "I": {"energy, eV": 0.88, "form": "The guest is on a site of Ni, 0.67 Å from its centre. Empty or shared sites: Si (1.8 Å from the guest), Ni (2.1 Å from the guest). An atom of Si (2.6 Å from the guest) lies off the sites, 2.11 Å from an atom of Ni."}}, "hops": [{"from": "B", "to": "C", "in which": "an atom of Ni moves 2.38 Å", "top, eV": 1.65}, {"from": "C", "to": "D", "in which": "an atom of Ni moves 2.54 Å", "top, eV": 1.46}, {"from": "D", "to": "E", "in which": "an atom of Ni moves 2.46 Å", "top, eV": 1.67}, {"from": "E", "to": "F", "in which": "an atom of Ni moves 2.48 Å", "top, eV": 1.14}, {"from": "F", "to": "G", "in which": "the guest moves 1.5 Å", "top, eV": 0.64}, {"from": "G", "to": "H", "in which": "an atom of Ni moves 2.42 Å and an atom of Si moves 1.67 Å", "top, eV": 1.25}, {"from": "H", "to": "I", "in which": "an atom of Ni moves 2.35 Å and an atom of Si moves 1.84 Å", "top, eV": 1.67}, {"from": "I", "to": "D", "in which": "the guest moves 1.94 Å", "top, eV": 1.12}, {"from": "D", "to": "C", "in which": "an atom of Ni moves 2.54 Å", "top, eV": 1.46}, {"from": "C", "to": "B", "in which": "an atom of Ni moves 2.38 Å", "top, eV": 1.65}]}, "notes_on_the_results": {"doubts": ["A host atom's hop limits the path, and atoms can take wrong sites well under its top. Cycles with two host atoms on wrong sites weren't tried, so the barrier is an upper bound.", "The host's atoms are arranged otherwise in the lowest pair than round the lone vacancy. The other methods take r²SCAN's choice for each, which may itself make their binding energies differ."]}, "run_times": ["r²SCAN relaxation of the perfect supercell, in our DFT code (96 atoms): 31 s on 16 vCPUs (AMD EPYC).", "r²SCAN single points at the full cutoff, on the fine mesh with a search for lower electronic states, and on the coarse mesh, in our DFT code, 12 runs (95 to 96 atoms): 29 to 37 s each on one H100.", "single points in PBEsol, RPBE, optB86b-vdW, in our DFT code, 4 runs (95 to 96 atoms): 11 to 44 s each on one H100.", "relaxations of a reference crystal or molecule in each functional, in our DFT code, 8 runs (1 to 12 atoms): 6 to 52 s each on 8 vCPUs (AMD EPYC).", "a search for forms and paths with the learned potential PET-OMat-S 1.0, which only proposes structures (95 atoms): 466 s on 8 vCPUs (Intel Xeon).", "a stretch of the search for the lowest path, which is many r²SCAN relaxations and elastic bands, in our DFT code (95 atoms): 274 s on one H100.", "a search for single sites' forms with the learned potential PET-OMat-S 1.0, which only proposes structures, 2 runs (95 to 96 atoms): 72 to 501 s each on 4 vCPUs (AMD EPYC).", "r²SCAN relaxations of one site, in our DFT code, 2 runs (95 to 96 atoms): 105 to 171 s each on 8 vCPUs (AMD EPYC, AMD EPYC 9755)."]}